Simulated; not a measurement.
{"formula": "BiPaSi2O8", "space_group": "I-4m2", "property": "band gap", "method": {"name": "HSE06, without phonons or spin–orbit coupling, but for the values that name the coupling", "program": "dft", "known_error": "In our three tests on gaps that end in an empty f level, HSE06 without spin–orbit coupling lay 0 to 1.1 eV above the measured optical gap."}, "notes": ["The change that spin–orbit coupling makes to the gap is from HSE06 made self-consistent with it.", "Coordinates of k are in the reciprocal axes of the conventional cell.", "The remaining notes are on the crystal's structure and ground state.", "Few compounds of Pa have been made, so a missing competing phase is likelier than usual."], "structure": {"cell": {"a": 7.021, "c": 6.22}, "sites": [["Bi", "2a", 0, 0, 0], ["Pa", "2c", 0, 0.5, 0.25], ["Si", "2b", 0, 0, 0.5], ["Si", "2d", 0, 0.5, 0.75], ["O", "8i", 0.1849, 0, 0.6614], ["O", "8i", 0.3279, 0, 0.074]], "relaxed_in": "r²SCAN", "starting_structure": "a calculated one from the Alexandria database"}, "values": {"band_gap_eV": 3.53, "gap_type": "indirect", "valence_top_at": "zone-boundary point k = (0.5, 0.5, 0)", "conduction_bottom_at": "zone-boundary point k = (0.5, 0.5, 0.5)", "least_direct_gap_eV": 3.63, "least_direct_gap_at": "zone-boundary point k = (0.5, 0.5, 0)", "band_gap_with_spin_orbit_eV": 3.31, "least_direct_gap_with_spin_orbit_eV": 3.38}, "ground_state": {"method": "r²SCAN", "program": "dft", "energy_above_hull_meV_per_atom": 36, "band_gap_eV": 2.41, "band_gap_with_spin_orbit_eV": 2.19, "magnetic_order": "none"}, "run_times": {"this_property": ["HSE06 single point (12 atoms, 4×4×4 k-mesh): 9 s on 16 vCPUs (AMD EPYC).", "HSE06 single point with band energies (12 atoms, 3×3×3 k-mesh, bands at 3 k-points): 13 s on 16 vCPUs (AMD EPYC).", "HSE06+SOC single point with band energies (12 atoms, 3×3×3 k-mesh, bands at 3 k-points): 49 s on 16 vCPUs (AMD EPYC).", "Together these used 19 vCPU-minutes."]}}